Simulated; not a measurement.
{"formula": "K2Sc(CO3)(PO4)", "space_group": "P2_1/m", "property": "spin–orbit splittings at the band edges", "method": {"name": "r²SCAN with spin–orbit coupling", "program": "dft", "known_error": "In our tests on 11 semiconductors with no atom heavier than tellurium, r²SCAN's split-off energies were typically 5% under the measured ones (in Carrier and Wei, arXiv:cond-mat/0403409), while its gaps are usually too narrow, and its spin splittings have had only one test against measurement (Sakano et al., arXiv:1205.3005)."}, "notes": ["The bands, and so the gap, were made self-consistent with spin–orbit coupling, with no atom moved.", "The crystal has an inversion, which with time reversal keeps every level twofold, so no band's spins are split.", "Coordinates of k are in the reciprocal axes of the conventional cell.", "The remaining notes are on the crystal's structure and ground state.", "The gap in r²SCAN is typically 20 to 30% too narrow, by our tests."], "structure": {"cell": {"a": 5.623, "b": 6.823, "c": 9.801, "beta": 89.16}, "sites": [["K", "4f", 0.253, 0.0217, 0.2277], ["Sc", "2e", 0.2141, 0.25, 0.6329], ["C", "2e", 0.2611, 0.25, 0.8929], ["P", "2e", 0.722, 0.25, 0.4359], ["O", "2e", 0.0538, 0.25, 0.8352], ["O", "2e", 0.2909, 0.25, 0.0181], ["O", "2e", 0.4389, 0.25, 0.8041], ["O", "2e", 0.4511, 0.25, 0.4704], ["O", "2e", 0.8638, 0.25, 0.5701], ["O", "4f", 0.2165, 0.5639, 0.6457]], "relaxed_in": "r²SCAN", "starting_structure": "a calculated one from the Materials Project"}, "values": {"r²SCAN_gap_without_the_coupling_eV": 5.03, "r²SCAN_gap_with_the_coupling_eV": 5.03, "valence_top_at": "zone-boundary point k = (0.5, 0, 0)", "conduction_bottom_at": "near k = (0.5, 0.33, 0.5)", "valence_spin_splitting_meV": 0, "valence_spin_splitting_coefficient_α_eV_Å": 0, "conduction_spin_splitting_meV": 0, "conduction_spin_splitting_coefficient_α_eV_Å": 0}, "ground_state": {"method": "r²SCAN", "program": "dft", "energy_above_hull_meV_per_atom": 35, "magnetic_order": "none"}, "notes_on_the_results": {"notes": ["Without the coupling, neither edge is a threefold level that lies clear of the other bands, so no split-off energy is given."]}, "run_times": {"this_property": ["r²SCAN+SOC single point with band energies (24 atoms, 24 k-points, with a search for the band edges over many further k-points): 25 s on 16 vCPUs (AMD EPYC)."]}}